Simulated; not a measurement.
{"material": "amorphous SiO₂/largely crystalline HfO₂ with an oxide layer of 50% Dy and 50% Ra", "family": "dipole layers between amorphous silica and largely crystalline hafnia", "design": {"dopant": "Dy", "codopant": "Ra", "share": 50}, "added_cations_1e14_per_cm2": {"Dy": 3.63, "Ra": 3.63}, "method": "Learned potentials made this structure. NEP89 quenched the two films, and PET-MAD relaxed them, and then, with every mass set to 25 u, melted the middle of the stack at 5000 K, held it at 3200 K for 4.5 ps, cooled it to 1400 K in 9 ps and then to 100 K, and relaxed it. r²SCAN in our DFT code at 500 eV (PAW, Γ point, dipole correction) then relaxed it for up to 12 steps, towards 0.12 eV/Å. Atoms tagged 0 stayed where the potentials put them, and those tagged 2 moved as one body. The undoped stacks' and crystalline oxides' values were calculated beforehand in our DFT code, with the same PAW files. A threshold shift is the vacuum step of a blank, which is the same stack with a layer of HfO₂, less this stack's. The learned potential is poor for open 4f shells, so it melted Y in place of Dy, and only the DFT relaxation tells the two apart. There Dy is trivalent, with its 4f electrons held in the core, so their levels are left out of the gap.", "check_against_measurements": "This method missed its check: for six elements, differences between mean shifts were 0.32 V off, where 0.25 was allowed and predicting no change gives 0.44. That supports a large change's direction, and not its size. The other quantities are unchecked. Measured with Dy alone, in other stacks: about −0.25 V from a 1 nm cap, of which an unknown share reached the interface (Van Elshocht et al., Journal of Vacuum Science and Technology B 27, 209, 2009). No measured shift was compared for Ra.", "limits": "There is no silicon channel, gate metal or fixed charge, and the layer was put at the interface by hand. The potentials have no explicit long-range electrostatics. PET-MAD's energies favour large dipoles more than r²SCAN's do, so it probably exaggerates differences between layers. The slab's free faces can set its gap. The melt's height is fixed by an assumed volume for each oxide, which the added thickness mostly repeats.", "note": "This is one small glass. Its step scatters from glass to glass by 0.6 to 1.2 V, depending on the layer, so only the mean of many is a prediction. A state's shares are as our DFT code divides it among the atoms, and another division would give other shares.", "caution": "Some of these results are doubtful; see the notes after them.", "zero_of_the_shifts": "The blank only adds HfO₂ to HfO₂, which should shift nothing, yet its vacuum step lies 0.26 ± 0.05 V from that of the stack with no layer, for an unknown cause. So the zero of these shifts is unsure by about that much, and those from the blank were mostly more negative than the measured ones.", "threshold_shift_of_all_cells_V": {"mean": -0.805, "standard_error": 0.084, "cells": 126, "mean_from_the_stack_with_no_layer": -0.534}, "r2SCAN": {"vacuum_step_hafnia_less_silica_eV": -0.322, "slab_gap_eV": 3.598, "highest_filled_state_shares": {"Si": 0.0, "O": 0.95, "Hf": 0.04, "Ra": 0.0, "Dy": 0.0}, "lowest_empty_state_shares": {"Si": 0.02, "O": 0.56, "Hf": 0.19, "Ra": 0.14, "Dy": 0.09}, "threshold_shift_V": -1.611, "largest_force_left_eV_per_angstrom": 0.254, "dopants": {"Dy": {"effective_coordination_number": 4.79, "oxygen_bond_angstrom": 2.239, "share_of_its_oxygens_on_Si": 0.55, "share_of_its_oxygens_on_Hf": 0.55}, "Ra": {"effective_coordination_number": 6.24, "oxygen_bond_angstrom": 2.818, "share_of_its_oxygens_on_Si": 0.35, "share_of_its_oxygens_on_Hf": 0.74}}, "Si_O_Si_bridges": 42, "oxygens_on_one_Si": 12, "O_O_bonds": 0}, "structure_from_the_learned_potentials": {"cell_angstrom": [10.5, 10.5, 30.0], "elements": "Si O O O O Si Si O O O Si O Si O O Si Si O Si Si O O O O O O O Si O O Si O O O O O O O Si O Si Si O O Si O Si O O O O Si O O O O Si O O O Si O O Si O O Si O O Si Si Si O Hf Hf O O O O O O O O Hf O Hf O O O O O Hf O Hf O Hf O O O O O Hf Hf O O Hf Hf O O O O O Hf Hf O O O O Hf Hf O O O O Hf Hf O O O O Hf Hf O O Hf Hf O Hf Hf O O O Hf O Ra O O O O O Dy O Dy Dy O Ra Dy O Ra Ra O O", "tags": "000001011011011100101010101100101100001101100101011011011110000110100100221222121111112221212121122121112212111222111122122112111222222112212211111111111111111111", "positions_angstrom": [[2.89, 8.423, 5.93], [7.888, 6.806, 6.278], [8.286, 2.009, 7.256], [9.665, 8.575, 5.782], [4.387, 8.602, 5.354], [8.75, 1.273, 12.587], [6.776, 9.222, 8.811], [4.315, 4.001, 9.554], [6.528, 4.281, 12.469], [8.072, 8.752, 7.947], [3.006, 0.859, 11.404], [8.536, 5.485, 13.555], [1.938, 3.24, 6.997], [6.916, 0.114, 9.675], [7.219, 7.592, 12.422], [8.802, 5.821, 10.059], [1.843, 8.073, 8.471], [3.144, 2.26, 6.517], [0.338, 8.286, 10.821], [1.388, 6.0, 6.472], [5.883, 2.308, 10.691], [4.971, 0.527, 5.764], [4.556, 0.234, 11.197], [1.742, 9.541, 5.572], [9.041, 4.58, 11.143], [8.966, 5.626, 8.466], [9.873, 6.966, 10.587], [8.009, 7.077, 13.732], [0.643, 9.047, 7.93], [0.4, 2.81, 6.693], [0.118, 0.577, 10.17], [2.182, 4.626, 6.234], [4.917, 6.557, 11.61], [9.419, 0.34, 13.707], [7.006, 9.18, 5.519], [5.868, 2.868, 6.209], [1.496, 6.551, 8.003], [10.315, 5.756, 6.174], [2.457, 3.966, 15.152], [7.248, 6.096, 10.301], [8.16, 8.385, 6.353], [6.134, 0.72, 10.975], [9.828, 1.387, 11.34], [10.125, 0.452, 6.302], [8.85, 5.644, 6.843], [1.738, 0.419, 10.416], [0.329, 9.528, 6.392], [1.775, 8.085, 10.055], [4.987, 1.571, 8.268], [8.653, 2.845, 13.101], [3.536, 4.251, 16.379], [9.874, 1.693, 7.274], [10.012, 9.569, 10.303], [6.187, 8.293, 9.995], [2.157, 7.042, 5.494], [3.086, 4.23, 13.707], [6.308, 7.137, 11.121], [2.348, 4.894, 10.937], [0.838, 8.419, 12.334], [5.635, 9.435, 7.684], [4.702, 1.822, 6.676], [6.578, 3.609, 8.57], [3.113, 8.473, 7.547], [8.096, 4.252, 12.49], [2.545, 0.594, 12.904], [1.97, 3.516, 8.582], [2.732, 3.72, 9.964], [10.328, 1.296, 8.759], [8.047, 4.34, 6.379], [5.398, 2.82, 9.253], [7.188, 3.207, 7.1], [5.518, 9.542, 6.071], [3.505, 2.064, 22.818], [0.004, 0.594, 24.211], [1.757, 9.094, 17.508], [7.0, 2.064, 22.822], [5.249, 4.551, 24.588], [5.255, 6.992, 24.639], [7.56, 10.042, 16.212], [5.256, 9.801, 24.584], [9.036, 2.11, 16.572], [2.732, 7.665, 16.574], [8.886, 8.629, 20.953], [3.438, 4.052, 20.381], [5.35, 3.387, 20.939], [10.499, 4.028, 20.164], [0.001, 4.592, 22.631], [10.499, 7.315, 22.826], [0.01, 9.843, 22.627], [8.597, 3.427, 20.94], [1.757, 9.798, 24.582], [7.262, 1.365, 17.14], [3.502, 4.592, 22.632], [3.654, 10.208, 20.62], [0.002, 2.066, 22.825], [7.031, 9.606, 20.436], [4.166, 5.834, 19.487], [3.503, 7.313, 22.828], [8.75, 4.551, 24.586], [1.17, 7.428, 18.652], [7.007, 7.311, 22.819], [3.644, 2.169, 16.993], [9.027, 8.857, 15.736], [8.395, 0.698, 20.836], [1.757, 1.74, 24.634], [3.505, 0.594, 24.209], [9.488, 7.761, 19.157], [8.748, 6.996, 24.646], [10.37, 2.013, 19.559], [0.008, 9.752, 18.822], [0.446, 4.035, 18.056], [3.509, 9.838, 22.627], [7.003, 5.845, 24.215], [8.751, 3.181, 23.113], [5.42, 0.686, 20.616], [1.95, 0.625, 20.564], [9.358, 7.54, 17.128], [3.41, 2.932, 18.764], [7.002, 0.596, 24.213], [8.752, 8.431, 23.11], [0.448, 9.625, 15.903], [1.75, 4.548, 24.587], [8.756, 9.804, 24.579], [5.238, 8.546, 20.965], [2.707, 7.227, 20.01], [1.752, 8.429, 23.11], [9.401, 5.824, 19.57], [7.414, 8.102, 18.998], [1.872, 8.565, 21.103], [5.25, 1.744, 24.641], [5.252, 3.184, 23.113], [5.256, 8.429, 23.112], [1.746, 6.99, 24.64], [7.003, 9.841, 22.63], [10.498, 5.844, 24.216], [7.018, 2.14, 20.275], [7.017, 0.352, 18.787], [1.753, 3.182, 23.111], [3.5, 5.843, 24.218], [1.71, 3.25, 21.056], [8.75, 1.744, 24.64], [7.004, 4.589, 22.631], [10.467, 0.263, 20.596], [1.778, 5.419, 20.0], [5.512, 8.348, 16.983], [7.244, 0.716, 12.181], [1.214, 4.993, 15.455], [2.04, 2.439, 15.62], [7.13, 2.997, 18.48], [3.059, 2.456, 10.994], [2.021, 5.595, 17.478], [9.405, 7.886, 14.001], [4.483, 4.534, 12.033], [0.902, 10.05, 13.736], [5.412, 1.598, 16.418], [0.906, 5.797, 12.875], [0.437, 1.826, 17.5], [7.292, 7.332, 15.158], [6.744, 5.752, 20.367], [8.802, 4.772, 16.579], [3.386, 8.944, 18.954], [2.485, 0.526, 17.362]]}, "structure_after_r2SCAN": {"cell_angstrom": [10.5, 10.5, 30.0], "elements": "Si O O O O Si Si O O O Si O Si O O Si Si O Si Si O O O O O O O Si O O Si O O O O O O O Si O Si Si O O Si O Si O O O O Si O O O O Si O O O Si O O Si O O Si O O Si Si Si O Hf Hf O O O O O O O O Hf O Hf O O O O O Hf O Hf O Hf O O O O O Hf Hf O O Hf Hf O O O O O Hf Hf O O O O Hf Hf O O O O Hf Hf O O O O Hf Hf O O Hf Hf O Hf Hf O O O Hf O Ra O O O O O Dy O Dy Dy O Ra Dy O Ra Ra O O", "tags": "000001011011011100101010101100101100001101100101011011011110000110100100221222121111112221212121122121112212111222111122122112111222222112212211111111111111111111", "positions_angstrom": [[2.89, 8.423, 5.93], [7.888, 6.806, 6.278], [8.286, 2.009, 7.256], [9.665, 8.575, 5.782], [4.387, 8.602, 5.354], [8.787, 1.258, 12.514], [6.776, 9.222, 8.811], [4.316, 3.995, 9.544], [6.561, 4.275, 12.438], [8.072, 8.752, 7.947], [3.012, 0.81, 11.368], [8.673, 5.412, 13.389], [1.938, 3.24, 6.997], [6.925, 0.128, 9.633], [7.118, 7.508, 12.531], [8.851, 5.814, 10.066], [1.843, 8.073, 8.471], [3.144, 2.26, 6.517], [0.364, 8.286, 10.88], [1.388, 6.0, 6.472], [5.888, 2.296, 10.688], [4.971, 0.527, 5.764], [4.577, 0.203, 11.155], [1.742, 9.541, 5.572], [9.043, 4.474, 11.006], [8.966, 5.626, 8.466], [9.928, 6.93, 10.642], [8.022, 6.909, 13.733], [0.643, 9.047, 7.93], [0.4, 2.81, 6.693], [0.129, 0.554, 10.154], [2.182, 4.626, 6.234], [4.903, 6.457, 11.549], [9.53, 0.37, 13.593], [7.006, 9.18, 5.519], [5.868, 2.868, 6.209], [1.496, 6.551, 8.003], [10.315, 5.756, 6.174], [2.28, 3.455, 15.032], [7.313, 6.136, 10.338], [8.16, 8.385, 6.353], [6.149, 0.7, 10.956], [9.809, 1.429, 11.237], [10.125, 0.452, 6.302], [8.85, 5.644, 6.843], [1.753, 0.404, 10.355], [0.329, 9.528, 6.392], [1.779, 8.089, 10.056], [4.987, 1.571, 8.268], [8.647, 2.811, 13.04], [3.207, 3.759, 16.381], [9.874, 1.693, 7.274], [10.026, 9.547, 10.311], [6.218, 8.302, 10.031], [2.157, 7.042, 5.494], [3.077, 3.905, 13.703], [6.296, 7.105, 11.145], [2.35, 4.841, 10.964], [0.858, 8.462, 12.385], [5.635, 9.435, 7.684], [4.702, 1.822, 6.676], [6.578, 3.609, 8.57], [3.113, 8.473, 7.547], [8.136, 4.203, 12.378], [2.566, 0.541, 12.858], [1.97, 3.516, 8.582], [2.738, 3.695, 9.968], [10.328, 1.296, 8.759], [8.047, 4.34, 6.379], [5.398, 2.82, 9.257], [7.188, 3.207, 7.1], [5.518, 9.542, 6.071], [3.744, 1.442, 22.717], [0.243, -0.028, 24.11], [1.828, 8.644, 17.472], [7.239, 1.441, 22.722], [5.488, 3.929, 24.487], [5.494, 6.37, 24.538], [7.651, 9.514, 16.228], [5.495, 9.178, 24.483], [8.971, 1.58, 16.39], [2.541, 7.264, 16.301], [9.029, 7.942, 20.869], [3.698, 3.472, 20.253], [5.586, 2.76, 20.866], [10.703, 3.409, 19.98], [0.24, 3.969, 22.53], [10.738, 6.693, 22.725], [0.248, 9.22, 22.526], [8.845, 2.8, 20.815], [1.996, 9.176, 24.481], [7.244, 0.869, 17.047], [3.74, 3.97, 22.532], [3.879, 9.576, 20.53], [0.241, 1.444, 22.724], [7.239, 9.006, 20.298], [4.538, 5.271, 19.724], [3.741, 6.69, 22.728], [8.989, 3.929, 24.486], [1.351, 6.975, 18.635], [7.245, 6.689, 22.719], [3.638, 1.708, 16.88], [9.139, 8.303, 15.927], [8.6, 0.078, 20.731], [1.995, 1.117, 24.534], [3.744, -0.029, 24.108], [9.709, 7.169, 19.089], [8.987, 6.373, 24.545], [10.606, 1.403, 19.41], [0.099, 9.176, 18.765], [0.36, 3.408, 17.848], [3.747, 9.215, 22.527], [7.242, 5.223, 24.114], [8.99, 2.559, 23.012], [5.633, 0.056, 20.588], [2.156, -0.034, 20.499], [9.83, 6.765, 16.994], [3.795, 2.265, 18.702], [7.24, -0.026, 24.113], [8.991, 7.809, 23.01], [0.385, 9.392, 15.978], [1.989, 3.925, 24.486], [8.995, 9.182, 24.478], [5.478, 7.95, 20.831], [3.025, 6.61, 19.783], [1.99, 7.806, 23.01], [9.721, 5.254, 19.516], [7.718, 7.622, 18.708], [2.253, 7.863, 20.998], [5.489, 1.122, 24.54], [5.49, 2.561, 23.012], [5.494, 7.807, 23.011], [1.985, 6.368, 24.54], [7.242, 9.219, 22.529], [10.736, 5.221, 24.116], [7.19, 1.555, 20.179], [7.144, -0.146, 18.714], [1.992, 2.559, 23.01], [3.738, 5.221, 24.117], [1.923, 2.747, 20.936], [8.989, 1.122, 24.539], [7.242, 3.967, 22.531], [10.654, -0.27, 20.51], [2.091, 4.752, 19.472], [5.528, 8.002, 16.792], [7.27, 0.682, 12.141], [0.949, 4.395, 15.22], [1.932, 1.874, 15.393], [7.226, 2.47, 18.393], [3.097, 2.407, 10.95], [1.552, 5.207, 17.269], [9.355, 7.819, 13.997], [4.478, 4.421, 12.064], [0.937, 10.083, 13.862], [5.384, 1.075, 16.299], [0.984, 5.798, 12.973], [0.378, 1.252, 17.267], [7.395, 6.839, 15.223], [7.073, 5.157, 20.285], [8.676, 4.21, 16.307], [3.599, 8.376, 18.755], [2.53, 0.066, 17.252]]}, "notes_on_the_results": {"known_limit": "Where our DFT code holds a lanthanide's 4f shell in the core, it uses pslibrary's PAW files with an added f projector. That projector was set by agreement with VASP, so a repeat in VASP isn't wholly independent. "}, "run_times": ["melt and quench of 2 cells with the learned potential PET-MAD, 64 runs (162 atoms): 3,016 to 5,166 s each on 4 vCPUs (AMD EPYC, Intel Xeon).", "r²SCAN relaxation in our DFT code, 126 runs (162 atoms): 286 to 3,027 s each on 16 vCPUs (AMD EPYC, Intel Xeon).", "HSE06 single point in our DFT code, 4 runs (162 atoms): 567 to 840 s each on 16 vCPUs (AMD EPYC)."]}